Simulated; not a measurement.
{"formula": "Ag2HgF6", "space_group": "P-1", "property": "band gap", "method": {"name": "HSE06, without phonons or spin–orbit coupling, but for the values that name the coupling", "program": "dft", "known_error": "We have no test on such magnets, and in our tests on 44 magnetic insulators of 3d metals HSE06 missed the measured gap by 0.7 eV on average."}, "notes": ["Whether the gap is direct is judged in the zone of the magnetic cell, which is twice as large as the crystal's primitive cell and folds its bands.", "That is with the moments along c, and is only an estimate, since a magnet's band edges may be other states in the two methods.", "The remaining notes are on the crystal's structure and ground state.", "r²SCAN+rVV10 can choose the wrong magnetic order, or give one to a crystal that really has none."], "values": {"band_gap_eV": 2.6, "gap_type": "indirect", "least_direct_gap_eV": 2.74, "band_gap_with_spin_orbit_eV": 2.56, "sizes_of_the_largest_moments_within_atomic_spheres_μB": {"Ag": 0.59, "F": 0.1}}, "structure": {"cell": {"a": 4.119, "b": 5.575, "c": 6.473, "alpha": 111.64, "beta": 106.82, "gamma": 95.2}, "sites": [["Ag", "2i", 0.382, 0.2892, 0.6735], ["Hg", "1a", 0, 0, 0], ["F", "2i", 0.129, 0.7834, 0.3335], ["F", "2i", 0.2189, 0.31, 0.3456], ["F", "2i", 0.4724, 0.7551, 0.0104]], "relaxed_in": "r²SCAN+rVV10", "starting_structure": "a calculated one from the Alexandria database"}, "ground_state": {"method": "r²SCAN+rVV10", "program": "dft", "energy_above_hull_meV_per_atom": 51, "band_gap_eV": 0.86, "band_gap_with_spin_orbit_eV": 0.82, "magnetic_order": "antiferromagnetic"}, "notes_on_the_results": {"notes": ["The gap with spin–orbit coupling is HSE06's, less the 0.04 eV that the coupling takes from the gap in r²SCAN+rVV10 on this structure.", "The remaining notes are on the crystal's structure and ground state.", "The crystal's relaxation began in space group C2/m with 9 atoms in the primitive cell, and didn't keep that symmetry."]}, "run_times": {"this_property": ["HSE06 single point with band energies (18 atoms, 40 k-points, bands at 6 k-points, spin-polarised): 2.2 min on 16 vCPUs (Intel Xeon)."]}}